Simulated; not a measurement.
{"formula": "Ta2PdPt", "space_group": "Cmmm", "property": "orbital make-up of the electronic states", "method": {"name": "r²SCAN, with Löwdin's projections of the states", "program": "our DFT code", "known_error": "In our tests on 61 crystals, our DFT code and VASP agreed within 0.05 eV on a centre and 1 point on a share nine times in ten, but another choice of orbitals often changes a share by 10 to 60% of itself, and typically moves a centre by 0.1 eV, or by 0.3 for an early metal's d and 0.7 for a metal's p."}, "notes": ["Our DFT code projects the states on free atoms' orbitals, made orthogonal by Löwdin's method, and our own script averages over energy, so counts and shares are approximate.", "A shell's centre is the mean energy of the middle 80% of its filled states, over all its element's atoms, and its marks are the means around their 10% and 90% points. Its count includes its share of the bonds, so a formally empty shell has one too.", "Energies are from the Fermi level, and states are counted down to −12 eV, or −17 for Ta 5d. A shell may have gaps between its marks, so its centre is a mean and needn't be a level. Weight in a distant band can pull a mark far out, and the centre too.", "Densities of states are of both spins, and are converged to about 5%, except beside narrow peaks and in dips. Those at the Fermi level are averaged over about 0.1 eV, so beside a steep edge they take in its tail.", "The rest of the states lies in shells that aren't named, such as most elements' outer s, or in no orbital, as between the atoms. Most metals' empty p shells aren't projected on, so their neighbours' counts and shares take in part of that weight.", "These states are calculated without spin–orbit coupling, which would split Pt 5d and Ta 5d."], "structure": {"cell": {"a": 5.606, "b": 8.19, "c": 2.803}, "sites": [["Ta", "4e", 0.25, 0.25, 0], ["Pd", "2c", 0.5, 0, 0.5], ["Pt", "2d", 0, 0, 0.5]], "relaxed_in": "r²SCAN", "starting_structure": "a calculated one from the Alexandria database"}, "values": {"filled_shells": {"Ta 5d": {"electrons_per_atom": 4.0, "centre_eV": -2.58, "lower_mark_eV": -5.8, "upper_mark_eV": -0.4}, "Pd 4d": {"electrons_per_atom": 9.1, "centre_eV": -3.97, "lower_mark_eV": -5.7, "upper_mark_eV": -2.1}, "Pt 5d": {"electrons_per_atom": 8.8, "centre_eV": -4.36, "lower_mark_eV": -6.1, "upper_mark_eV": -2.2}}, "states_at_the_fermi_level_per_eV_per_atom": 0.63, "mean_states_per_eV_per_atom_in_ranges_from_the_fermi_level": {"−1.5 to 0 eV": 0.76, "−0.3 to 0 eV": 0.68, "0 to 0.3 eV": 0.56, "0 to 1.5 eV": 0.71}, "shares_at_the_fermi_level_percent": {"Ta 5d": 65, "Pd 4d": 14, "Pt 5d": 11, "the rest": 10}, "states_at_the_fermi_level_per_eV_per_atom_of_its_element": {"Ta 5d": 0.82, "Pd 4d": 0.36, "Pt 5d": 0.29}}, "ground_state": {"method": "r²SCAN", "program": "our DFT code", "energy_above_hull_meV_per_atom": 59, "magnetic_order": "none"}, "notes_on_the_results": {"notes": ["Within 1.5 eV of the Fermi level the density of states, per eV and atom and averaged over about 0.1 eV, is highest (1.07) at +1.45 eV. Within 1.5 eV of the Fermi level it is lowest (0.47) at +0.35 eV."]}, "run_times": {"this_property": ["Our DFT code, r²SCAN single point with density of states (4 atoms, 832 k-points, 4,508-point k-mesh for the density of states): 39 s on 4 vCPUs (AMD EPYC)."]}}